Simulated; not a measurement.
{"material": "Pt(001) on Pt₂Si(112) (ThH₂ structure)", "family": "metal films on silicides and a germanide", "design": {"metal": "Pt(001)", "substrate": "Pt2Si(112)"}, "interface": "Pt(001) on Pt₂Si(112) (ThH₂ structure)", "metal_structure": "fcc", "model": "A clean film on a clean face, at 0 K. It is strained to a common cell with at least six of its atoms to a layer, and never to a smaller one or a multiple of that, even where the two lattices match, so it usually meets the face at many different sites. The work of adhesion is the work to part them, or twice the metal's surface energy if that is less. The contact angle follows from it by the Young–Dupré equation.", "method": "r²SCAN+rVV10 with PAW at 450 eV, in the DFT code. The learned potential PET-MAD searched for the face's reconstruction and the film's placing, and DFT relaxed the lowest that it found, with the ceramic's lower half held and the film's outer layers rigid. There is no dipole correction. Each material's crystal and surface energy, and an insulator's band edges, were calculated once beforehand, and aren't among this design's timed runs.", "check_against_measurements": {"summary": "No measurement of wetting was found for these crystals, so the values are unchecked. On insulating oxides and halides, the same method's changes were 0.73 J/m² off, against 0.84 for predicting none.", "properties": {}}, "caution": "Some of these results are doubtful; see the notes after them.", "work_of_adhesion_J_per_m2": 3.84, "work_to_part_J_per_m2": 3.84, "work_to_part_before_sides_relax_J_per_m2": 4.24, "work_to_part_by_PET_MAD_J_per_m2": 3.1, "given_back_as_sides_relax_J_per_m2": {"film": 0.34, "ceramic": 0.06}, "contact_angle_degrees": 58, "metal_surface_energy_J_per_m2": 2.5, "ceramic_surface_energy_mean_of_both_faces_J_per_m2": 1.81, "first_layer_above_highest_ceramic_atom_angstrom": 1.94, "first_layer_to_nearest_ceramic_atom": {"Pt–Si": {"least_angstrom": 2.35, "mean_angstrom": 2.85, "film_atoms": 6, "film_atoms_near_the_least": 4, "near_means_within_angstrom": 0.35}, "Pt–Pt": {"least_angstrom": 2.76, "mean_angstrom": 2.77, "film_atoms": 6, "film_atoms_near_the_least": 6, "near_means_within_angstrom": 0.35}}, "in_the_top_angstrom_of_a_cell_of_the_bare_face": "1 Si and 2 Pt", "area_angstrom2": 45.3, "film_principal_strains": [0.0023, -0.0233], "angle_as_laid_between_film_shortest_in_plane_bond_and_face_shortest_repeat_degrees": 0.0, "k_mesh": [5, 3, 1], "crystals": ["Pt₂Si is indexed in I4/mmm, with a = 3.935 Å, c = 5.933 Å, as DFT relaxed it. It started from the Crystallography Open Database's entry 1539010, which PET-MAD relaxed first."], "structure_relaxed_by_PET_MAD": {"cell_angstrom": [[-5.564, 0.0, 0.0], [0.0, -8.134, 0.0], [0.0, 0.0, 27.368]], "elements": ["Si", "Si", "Pt", "Pt", "Pt", "Pt", "Si", "Si", "Pt", "Pt", "Pt", "Pt", "Si", "Si", "Pt", "Pt", "Pt", "Pt", "Pt", "Pt", "Pt", "Pt", "Si", "Si", "Pt", "Pt", "Pt", "Pt", "Si", "Si", "Pt", "Pt", "Pt", "Pt", "Pt", "Pt", "Pt", "Pt", "Pt", "Pt", "Pt", "Pt", "Pt", "Pt", "Pt", "Pt", "Pt", "Pt", "Pt", "Pt", "Pt", "Pt", "Pt", "Pt"], "positions_angstrom": [[-2.785, -1.645, 5.5], [-2.785, -5.712, 5.5], [-4.129, -3.678, 5.642], [-4.129, -7.745, 5.642], [-1.443, -3.678, 5.645], [-1.443, -7.745, 5.645], [-0.001, -3.677, 7.542], [-0.001, -7.744, 7.542], [-1.387, -1.644, 7.583], [-1.387, -5.711, 7.583], [-4.179, -1.644, 7.583], [-4.179, -5.71, 7.583], [-2.782, -1.643, 9.574], [-2.782, -5.71, 9.574], [-4.173, -3.676, 9.574], [-4.173, -7.743, 9.574], [-1.391, -3.676, 9.574], [-1.391, -7.743, 9.574], [-1.392, -1.643, 11.556], [-1.407, -5.711, 11.633], [-4.178, -1.644, 11.555], [-4.162, -5.711, 11.632], [-0.001, -3.692, 11.616], [-0.001, -7.726, 11.617], [-4.195, -3.647, 13.581], [-4.194, -7.775, 13.582], [-1.375, -3.65, 13.579], [-1.372, -7.774, 13.582], [-2.782, -1.644, 13.635], [-2.783, -5.709, 13.819], [-5.571, -4.327, 15.892], [-6.918, -1.641, 15.512], [-5.574, -7.077, 15.89], [-8.352, -4.33, 15.869], [-9.774, -1.643, 15.513], [-8.356, -7.086, 15.868], [-6.965, -5.71, 17.883], [-6.97, -2.976, 17.887], [-6.97, -0.307, 17.888], [-4.187, -5.71, 17.883], [-4.18, -2.978, 17.888], [-4.181, -0.307, 17.887], [-5.573, -4.355, 19.905], [-5.573, -1.644, 19.905], [-5.573, -7.067, 19.905], [-8.355, -4.355, 19.905], [-8.355, -1.644, 19.905], [-8.355, -7.067, 19.905], [-6.964, -5.711, 21.868], [-6.964, -3.0, 21.868], [-6.964, -0.288, 21.868], [-4.182, -5.711, 21.868], [-4.182, -3.0, 21.868], [-4.182, -0.288, 21.868]]}, "structure_relaxed_by_DFT": {"cell_angstrom": [[-5.564, 0.0, 0.0], [0.0, -8.134, 0.0], [0.0, 0.0, 27.368]], "elements": ["Si", "Si", "Pt", "Pt", "Pt", "Pt", "Si", "Si", "Pt", "Pt", "Pt", "Pt", "Si", "Si", "Pt", "Pt", "Pt", "Pt", "Pt", "Pt", "Pt", "Pt", "Si", "Si", "Pt", "Pt", "Pt", "Pt", "Si", "Si", "Pt", "Pt", "Pt", "Pt", "Pt", "Pt", "Pt", "Pt", "Pt", "Pt", "Pt", "Pt", "Pt", "Pt", "Pt", "Pt", "Pt", "Pt", "Pt", "Pt", "Pt", "Pt", "Pt", "Pt"], "positions_angstrom": [[-2.785, -1.645, 5.5], [-2.785, -5.712, 5.5], [-4.129, -3.678, 5.642], [-4.129, -7.745, 5.642], [-1.443, -3.678, 5.645], [-1.443, -7.745, 5.645], [-0.001, -3.677, 7.542], [-0.001, -7.744, 7.542], [-1.387, -1.644, 7.583], [-1.387, -5.711, 7.583], [-4.179, -1.644, 7.583], [-4.179, -5.71, 7.583], [-2.782, -1.643, 9.574], [-2.782, -5.71, 9.574], [-4.173, -3.676, 9.574], [-4.173, -7.743, 9.574], [-1.391, -3.676, 9.574], [-1.391, -7.743, 9.574], [-1.388, -1.644, 11.547], [-1.408, -5.711, 11.61], [-4.181, -1.644, 11.546], [-4.161, -5.711, 11.609], [-0.003, -3.696, 11.586], [-0.002, -7.727, 11.586], [-4.192, -3.665, 13.543], [-4.192, -7.761, 13.543], [-1.381, -3.664, 13.543], [-1.382, -7.76, 13.542], [-2.787, -1.646, 13.569], [-2.787, -5.713, 13.757], [-5.571, -4.374, 15.834], [-6.922, -1.647, 15.439], [-5.571, -7.059, 15.834], [-8.353, -4.354, 15.827], [-9.785, -1.648, 15.438], [-8.353, -7.077, 15.827], [-6.957, -5.713, 17.817], [-6.965, -2.977, 17.802], [-6.964, -0.316, 17.802], [-4.186, -5.713, 17.816], [-4.178, -2.977, 17.802], [-4.178, -0.316, 17.802], [-5.572, -4.356, 19.792], [-5.572, -1.644, 19.792], [-5.572, -7.067, 19.792], [-8.354, -4.356, 19.792], [-8.354, -1.644, 19.792], [-8.354, -7.067, 19.792], [-6.963, -5.711, 21.755], [-6.963, -3.0, 21.755], [-6.963, -0.289, 21.755], [-4.181, -5.711, 21.755], [-4.181, -3.0, 21.755], [-4.181, -0.289, 21.755]]}, "notes_on_the_results": {"warnings": ["The first layer's atoms have moved sideways against one another by 0.7 Å in rms, so that layer has turned or rearranged under the rest of the film, and the results are for that structure. In PET-MAD this placing takes 3.10 J/m² to part, against a median of 3.00 for all 16.", "Relaxed from where they part, the two sides would give 4.00 J/m². The work to part is less, since a side lies lower when it's relaxed as it was first made.", "The ceramic itself would cleave for less than the work of adhesion, at 3.62 J/m²."]}, "run_times": ["search of a film's placings with PET-MAD (54 atoms): 49 s on 16 vCPUs (AMD EPYC).", "r²SCAN+rVV10 relaxation of a slab, 5 runs (24 to 54 atoms): 22 to 219 s each on 16 vCPUs (AMD EPYC)."]}